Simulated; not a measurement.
{"formula": "Ti2VGe", "space_group": "P4/mmm", "property": "relaxed structure and formation energy", "method": {"name": "r²SCAN", "program": "dft", "known_error": "On magnetic metals in our tests, it missed measured formation enthalpies by 0.08 eV per atom and volumes by 2% on average. Its competing phases and elements may have used any of our builds. Put on one zero, their energies agreed within 0.13 meV per atom in nine of ten, but about one magnetic run in fifty ended in another state."}, "notes": ["A learned potential took the relaxation's first steps, and DFT finished it. No distortion of lower symmetry was looked for, except any that an order of spins or orbitals brings, so the crystal may be unstable against one.", "The hull is built from a list of measured and predicted phases of these elements, in the same method. Most of those were relaxed by a learned potential and then loosely by DFT, which in a few left the potential's cell as it was.", "In our tests the cohesive energies of 22 transition metals missed by 0.4 eV per atom on average, and a compound carries its elements' errors in proportion.", "The states at the Fermi level are averaged over about 0.1 eV.", "The formation energy is relative to ω-Ti (lower in r²SCAN than its usual form), bcc V and diamond Ge.", "Our list of phases has no other structure of this formula, so none was compared.", "r²SCAN can give a metal moments that are too large, or that the real one lacks, and can choose the wrong order."], "caution": "Some of these results are doubtful; see the notes after them.", "values": {"formation_energy_eV_per_atom": -0.387, "energy_above_hull_meV_per_atom": 117, "cohesive_energy_eV_per_atom": 4.87, "band_gap_eV": 0.0, "states_at_fermi_level_per_eV_per_atom": 0.59, "unenhanced_sommerfeld_coefficient_mJ_per_K2_per_mol_of_atoms": 1.4, "density_g_per_cm3": 5.87, "volume_Å3_per_atom": 15.5, "magnetic_order": "antiferromagnetic", "kind_of_order_is_decided_in_this_method": true, "net_moment_μB_per_formula_unit": 0.0, "dimensions_of_bonding": 3, "is_polar": false, "nearest_neighbours_Å": {"Ti–V": 2.73, "Ti–Ge": 2.74}, "neighbours": {"Ti": "4 V at 2.73 Å, 4 Ge at 2.74 Å and 6 Ti (1 at 2.81, 1 at 2.82 and 4 at 3.32 Å)", "V": "8 Ti at 2.73 Å, 2 Ge at 2.81 Å and 4 V at 3.32 Å", "Ge": "8 Ti at 2.74 Å and 2 V at 2.81 Å"}, "shortest_distances_of_other_pairs_Å": {"Ge–Ge": 3.32}, "lowest_mixture_of_other_formulas": [{"formula": "Ti5Ge3", "space_group": "P6_3/mcm", "share_of_atoms": 0.667, "formation_energy_eV_per_atom": -0.75, "structure_is_from": "the Materials Project"}, {"formula": "TiV2", "space_group": "I4/mmm", "share_of_atoms": 0.25, "formation_energy_eV_per_atom": -0.016, "structure_is_from": "Alexandria"}, {"formula": "V", "share_of_atoms": 0.083}], "energy_above_that_mixture_meV_per_atom": 117}, "structure": {"cell": {"a": 3.32, "c": 5.625}, "sites": [["Ti", "2g", 0, 0, 0.2494], ["V", "1c", 0.5, 0.5, 0], ["Ge", "1d", 0.5, 0.5, 0.5]], "relaxed_in": "r²SCAN", "before_relaxation": {"source": "a calculated one from the Alexandria database", "space_group": "P4/mmm", "cell": {"a": 3.27, "c": 5.733}, "sites": [["Ti", "2g", 0, 0, 0.2462], ["V", "1c", 0.5, 0.5, 0], ["Ge", "1d", 0.5, 0.5, 0.5]]}}, "notes_on_the_results": {"notes": ["Against the structure on which the magnetic orders were first compared, the lowest one's relaxation strains the crystal by up to 1.6%."]}, "run_times": {"relaxation_and_ground_state": ["The learned potential PET-OMat, first guess at the structure, which DFT may not use (4 atoms): 10 s on 4 vCPUs (AMD EPYC).", "r²SCAN single point, 11 runs: from 7 s (4 atoms, 720 k-points, light settings) to 33 s (8 atoms, 360 k-points, spin-polarised, light settings) on 4 vCPUs (Intel Xeon), summing to 2.9 min.", "r²SCAN single point, 3 runs (spin-polarised): from 20 s (8 atoms, 1,568 k-points) to 55 s (16 atoms, 216 k-points, light settings) on 16 vCPUs (Intel Xeon), summing to 99 s.", "r²SCAN relaxation, 2 runs (4 atoms, 6 steps): 25 s (576 k-points) and 33 s (640 k-points, spin-polarised) on 4 vCPUs (Intel Xeon).", "r²SCAN relaxation, 3 runs (spin-polarised): from 11 s (8 atoms, 288 k-points, 5 steps) to 13 s (4 atoms, 3,136 k-points, 5 steps) on 16 vCPUs, summing to 35 s.", "r²SCAN single point with band energies (8 atoms, 1,568 k-points, bands at 164 k-points, spin-polarised): 19 s on 16 vCPUs (Intel Xeon).", "Together these used 57 vCPU-minutes."]}}